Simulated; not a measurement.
{"formula": "Ag2HgSnTe2Se2", "space_group": "C2", "property": "phonon-limited carrier mobility", "of": {"carriers": "holes"}, "method": {"name": "An attempt at the Boltzmann equation with all phonons and electron–phonon matrix elements in PBEsol at the structure given", "program": "ABINIT 10.8.3"}, "notes": ["The remaining notes are on the crystal's structure and ground state.", "r²SCAN+rVV10 puts Cu's and Ag's filled d levels too high, so such a compound's gap is typically 0.6 to 1.1 eV too narrow, and can close.", "With spin–orbit coupling a gap in r²SCAN+rVV10 is usually too narrow, so it needn't be nearer the real one than the gap without."], "caution": "Some of these results are doubtful; see the notes after them.", "values": {"drift_mobility_300K_cm2_per_V_s": null}, "structure": {"cell": {"a": 13.925, "b": 6.21, "c": 6.183, "beta": 115.49}, "sites": [["Ag", "4c", 0.2481, 0, 0.2864], ["Hg", "2a", 0, 0.5553, 0], ["Sn", "2b", 0, 0.0563, 0.5], ["Te", "4c", 0.1365, 0.7861, 0.8611], ["Se", "4c", 0.1193, 0.272, 0.3586]], "relaxed_in": "r²SCAN+rVV10", "starting_structure": "a calculated one from the Open Quantum Materials Database"}, "ground_state": {"method": "r²SCAN+rVV10", "program": "our DFT code", "energy_above_hull_meV_per_atom": 39, "magnetic_order": "none"}, "notes_on_the_results": {"notes": ["No value is given, since we calculate the scattering in PBEsol, in which this crystal's valence and conduction bands overlap or lie under 0.1 eV apart, or else meet once spin–orbit coupling is added."], "on_the_method": {"known_error": "It leaves out defects, dopants, polarons and two-phonon scattering, and our tests, in which ten mobilities came out 0.7 to 3.2 times those measured, had no run that failed a check, as this one did."}}, "run_times": {"this_property": ["ABINIT, PBEsol search for band valleys with its ground state (8 atoms): 6.9 min on 32 vCPUs (AMD EPYC)."]}}